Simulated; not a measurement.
{"formula": "PrZnSbO", "space_group": "P4/nmm", "property": "refractive index and optical absorption", "method": {"name": "r²SCAN by independent particles, moved to HSE06's gap, without excitons, local fields, phonons or spin–orbit coupling", "program": "our DFT code", "known_error": "In our test on PbTe, whose gap spin–orbit coupling nearly closes, this method falsely made it a solar cell of 28% efficiency."}, "notes": ["If p, d or f levels of Sb form a band edge, spin–orbit coupling mixes them, which can brighten a weak or forbidden transition, though not one that parity forbids. The 4f electrons of Pr are held in the core, so every transition from or to them is missing, and the real crystal can absorb light below these onsets.", "The remaining notes are on the crystal's structure and ground state.", "Pr is calculated as trivalent, with its 4f electrons held in the core, so their moment and levels are left out. Its PAW file is pslibrary's, regenerated with an added f projector that was set by agreement with VASP.", "The ground state's band edges weren't searched for again with spin–orbit coupling, so its gap with that may be too wide. The ground state's two gaps alone don't show whether spin–orbit coupling has inverted the bands.", "With spin–orbit coupling a gap in r²SCAN is usually too narrow, unless the bands are inverted, so it needn't be nearer the real one than the gap without.", "The ground state's values with spin–orbit coupling are our DFT code's without it, plus the changes that VASP finds in r²SCAN, since our DFT code can't add it with our PAW files that hold 4f electrons in the core."], "caution": "Some of these results are doubtful; see the notes after them.", "structure": {"origin_choice": 2, "cell": {"a": 4.198, "c": 9.61}, "sites": [["Pr", "2c", 0.25, 0.25, 0.3811], ["Zn", "2a", 0.75, 0.25, 0], ["Sb", "2c", 0.25, 0.25, 0.821], ["O", "2b", 0.75, 0.25, 0.5]], "relaxed_in": "r²SCAN", "starting_structure": "a calculated one from the Materials Project"}, "values": {"refractive_index_at_long_wavelengths": 3.2, "electronic_permittivity": 10.2, "refractive_index_at_589_nm": 3.72, "refractive_index_at_589_nm_by_polarisation": {"across c": 3.84, "along c": 3.48}, "birefringence_at_long_wavelengths": 0.174, "birefringence_at_589_nm": 0.358, "abbe_number": null, "onset_of_direct_absorption_at_1_per_μm_eV": 2.58, "onset_above_band_gap_eV": 1.84, "onset_of_direct_absorption_at_10_per_μm_eV": 2.76, "direct_absorption_at_589_nm_per_μm": 0.2, "efficiency_of_an_ideal_solar_cell_0.5_μm_thick_by_direct_absorption_percent": 3.3}, "ground_state": {"method": "r²SCAN", "program": "our DFT code", "energy_above_hull_meV_per_atom": 0, "magnetic_order_without_4f_moments": "none"}, "notes_on_the_results": {"notes": ["Spin–orbit coupling takes much of r²SCAN's gap, so this spectrum, which lacks it, may be far from the real one.", "Every transition is moved up by 0.37 eV, which makes the least direct gap 0.75 eV, as in HSE06. That is also its band gap, to within 0.02 eV.", "The transition across r²SCAN's least direct gap, at Γ, is forbidden or nearly so: its Kane energy 2|p|²/m is under 0.01 eV. The first transition at that point whose mean Kane energy is 1 eV or more lies 2.09 eV higher.", "Direct absorption that is under 1 per μm, but can still matter in a thick piece, begins at the least direct gap of 0.75 eV.", "The polarisations' onsets lie close together: their spread, from where one reaches 1 per μm to where all do, is 0.03 eV.", "Up to 8 eV, the mean ε₂, smoothed, has a peak of 25 at 4.2 eV.", "Light of 589 nm lies above the direct gap, so the index there is the real part of a complex one, which we haven't tested and which can change fast with the wavelength. The mean index rises by 0.6653 from 656 to 486 nm, for an Abbe number of 4.1, which doesn't count, since the crystal absorbs at or near those wavelengths.", "Sunlight (AM1.5G) offers 57.8 mA/cm² above the band gap of 0.75 eV, of which a film 500 nm thick on a mirror, with no reflection at its front, absorbs 8.6. With only the radiative loss of a perfect absorber with that gap, a film's efficiency would be 3.3%.", "Spin–orbit coupling, which is left out, may take much of so narrow a gap or invert it, which would make this spectrum's edge false.", "The onsets share the error of HSE06's gap. We have no test on a narrow gap among heavy atoms with 4f electrons in the core, and in our tests on 56 compounds of Tl, Pb or Bi, HSE06 without spin–orbit coupling missed the measured gap by 0.5 eV on average, and was usually too wide.", "The remaining notes are on the crystal's structure and ground state.", "Without spin–orbit coupling, a narrow gap in r²SCAN of a compound of Sb, Te, Hg or Tl can be too wide as well as too narrow."]}, "run_times": {"this_property": ["Our DFT code, HSE06 single point with band energies, 2 runs (8 atoms, 147 k-points): 64 s (bands at 1 k-point) and 1.8 min (bands at 3 k-points) on 16 vCPUs (AMD EPYC).", "Our DFT code, r²SCAN single point with independent-particle optics, 2 runs (8 atoms, 196 k-points): 10 s (1 k-point for the optics, 21 empty bands) and 2.6 min (43 empty bands) on 4 vCPUs (AMD EPYC).", "Together these used 57 vCPU-minutes."]}}